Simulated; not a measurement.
{"material": "HfO2 with La on 12.5% of the cation sites and W on 6.25% of the cation sites, stress-free", "series": ["Fluorite oxides with 4 La on cation sites and 2 W on cation sites, in a cell of 32 formula units, stress-free: the host changes", "HfO2 with 4 X on cation sites and 2 W on cation sites, in a cell of 32 formula units, stress-free: the element X changes", "HfO2 with 2n La on cation sites and n W on cation sites, in a cell of 32 formula units, stress-free: the number n changes"], "method": "Plane-wave PAW DFT in our DFT code, with static nuclei, in a neutral periodic cell of 32 formula units, Hf26La4W2O64. Structures were searched with the learned potential PET-MAD, which also proposed the steps, and relaxed on r²SCAN+rVV10's forces at the k-point (¼, ¼, ¼). Values in r²SCAN, PBEsol and LDA are each relaxed again in that functional, on its own lattice, and HSE06's are single points on the r²SCAN+rVV10 structures. Energies, gaps and charges are taken on four k-points that include Γ, after a search for lower electronic states, which also tries spin in the main method, and in the others if the gap is narrow. A gap is between the last filled and the first empty level there, a defect's included. The smooth cutoff is centred at 570 eV, or 510 eV in HSE06. The cell's edges are free and its angles held, but for the monoclinic phase's own. The polar phase's long axis is a, its polar and spacer layers alternate along b, and its polar axis is c. Space groups are those of the pure oxides. Each phase was tested for a plateau by relaxing its atoms further, towards 0.001 eV/Å, and then its cell if they moved, and any fall of over 0.5 meV per formula unit was kept. The cations are in one fixed quasi-random arrangement. Coordinations are Hoppe's effective ones, with their weighted bond lengths. The search for the tetragonal phase leans against forms in which Hf and Zr lose their eighth bond, and of two searches for a sevenfold phase, one that keeps it whole is preferred to one that half collapses. Two cells' levels are lined up by the mean electrostatic potential at their O atoms. There is no vibrational, surface or interface energy.", "known_errors": ["The checks against measurements give mean differences, for r²SCAN+rVV10 unless another method is named. Our marks were set beforehand. A value's is in brackets, and changes between compositions or stresses have to be within 50% of their size, with 80% going the right way.", "The polar phase's lattice constants, against measured ones of HfO2 with Ce, Y or Zr and of ZrO2: 0.6% off on 16 values (mark 1%). This met our marks.", "The HSE06 gap, against a film of Hf0.5Zr0.5O2: 6% too high on 1 value (mark 10%). This met our marks.", "The tetragonal phase's energy over the monoclinic's at 0 K, against the heats of that change in hot HfO2 and ZrO2: 28% too high on 2 values (mark 30%); the change is 98% off. This missed our marks.", "Whether the dopants with which one lab found a high remanent polarisation (Y, La, Sr, Ba, Nd, Sm and Er) favour polar over monoclinic HfO2, at 6.25%, more than those with a low one (Al, Ga, In, Mg, Co and Ni): 42 of 42 pairs go the right way. This met our marks. The order within either group wasn't tested.", "Which way HfO2's phases move with more Y, Sr, Ba, Mg or Ce, against experiment: 5 of 6 go the right way. This met our marks. The wrong one is Mg's.", "Other dopants weren't checked, nor the effects of vacancies or strain.", "VASP's r²SCAN+rVV10 differs by 6% on 23 energies (of 36 meV per formula unit on average).", "In undoped crystals, on 33 energies (of 47 meV per formula unit on average), the differences from the RPA are 6% for r²SCAN+rVV10, 33% for r²SCAN, 13% for PBEsol, 35% for LDA and 50% for HSE06.", "A doped cell's stress-free phases are searched twice, the second time harder. So a lower form may remain.", "Another quasi-random arrangement of the dopants changed 84 energies between phases by 24% on average, and 28 meV per formula unit at most."], "doubts": ["Some of these results are doubtful; see the notes after them."], "energy_over_the_polar_phase_meV_per_formula_unit": {"monoclinic (P2₁/c)": {"r²SCAN+rVV10": -29.3, "r²SCAN": -49.3, "PBEsol": -36.8, "LDA": -18.6, "HSE06": -61.8, "methods_agree_on_the_sign": "yes"}, "antipolar orthorhombic (Pbca)": {"r²SCAN+rVV10": -1.8, "r²SCAN": 4.4, "PBEsol": 0.4, "LDA": -3.8, "HSE06": 7.6, "methods_agree_on_the_sign": "no"}, "tetragonal (P4₂/nmc)": {"r²SCAN+rVV10": -17.0, "r²SCAN": -19.5, "PBEsol": -18.0, "LDA": -17.6, "HSE06": -23.9, "methods_agree_on_the_sign": "yes"}}, "lowest_of_these": {"r²SCAN+rVV10": "monoclinic", "r²SCAN": "monoclinic", "PBEsol": "monoclinic", "LDA": "monoclinic or tetragonal (within 2 meV)", "HSE06": "monoclinic"}, "r²SCAN+rVV10_over_the_polar_phase_in_two_other_quasi_random_arrangements_searched_once_meV_per_formula_unit": [{"monoclinic": -24.0, "antipolar": 13.1, "tetragonal": -0.3}, {"monoclinic": 9.0, "antipolar": -2.7, "tetragonal": -5.2, "Pbcn": -8.9}], "changes": {"from": "HfO2, stress-free", "the monoclinic (P2₁/c) phase's energy over the polar phase's, in meV per formula unit": {"r²SCAN+rVV10": 14.9, "r²SCAN": 12.4, "PBEsol": 24.0, "LDA": 31.0, "HSE06": 7.5, "methods_agree_on_the_sign": "yes"}, "the antipolar orthorhombic (Pbca) phase's energy over the polar phase's, in meV per formula unit": {"r²SCAN+rVV10": 18.0, "r²SCAN": 20.4, "PBEsol": 17.1, "LDA": 14.8, "HSE06": 21.0, "methods_agree_on_the_sign": "yes"}, "the tetragonal (P4₂/nmc) phase's energy over the polar phase's, in meV per formula unit": {"r²SCAN+rVV10": -98.3, "r²SCAN": -102.2, "PBEsol": -93.3, "LDA": -85.9, "HSE06": -101.1, "methods_agree_on_the_sign": "yes"}, "the polar phase's gap, in eV": {"r²SCAN+rVV10": -2.2, "r²SCAN": -2.16, "PBEsol": -1.95, "LDA": -1.99, "HSE06": -2.32, "methods_agree_on_the_sign": "yes"}, "the polar phase's last filled and first empty levels, in eV": {"HSE06": [0.12, -2.2]}}, "phases": {"polar orthorhombic (Pca2₁)": {"search": "PET-MAD relaxed 51 starts, of which 51 kept this phase, and r²SCAN+rVV10 refined 2.", "r²SCAN+rVV10": {"a_b_c_A": [5.321, 5.103, 5.122], "volume_per_cation_site_A3": 34.77, "by_element": {"La": {"coordination": 6.8, "bond_A": 2.38, "bader_charge_e": 2.15}, "Hf": {"coordination": 6.5, "bond_A": 2.13, "bader_charge_e": 2.73}, "W": {"coordination": 5.3, "bond_A": 1.914, "bader_charge_e": 3.11}, "O": {"coordination": 3.1, "bond_A": 2.118, "bader_charge_e": -1.34}}, "mean_anion_shifts_from_fluorite_A": {"tetragonal_along_a": 0.358, "polar_along_c": 0.257, "antipolar_along_c": 0.262}, "rms_shift_from_the_pure_phase_A": 0.18}, "r²SCAN": {"a_b_c_A": [5.348, 5.115, 5.139]}, "PBEsol": {"a_b_c_A": [5.312, 5.099, 5.12]}, "LDA": {"a_b_c_A": [5.256, 5.057, 5.076]}, "gap_eV": {"r²SCAN+rVV10": 2.78, "r²SCAN": 2.82, "PBEsol": 2.43, "LDA": 2.38, "HSE06": 3.82}}, "monoclinic (P2₁/c)": {"search": "PET-MAD relaxed 51 starts, of which 51 kept this phase, and r²SCAN+rVV10 refined 2.", "r²SCAN+rVV10": {"a_b_c_A": [5.467, 5.196, 5.129], "angles_deg": [90.0, 90.0, 96.4], "volume_per_cation_site_A3": 36.2, "by_element": {"La": {"coordination": 6.8, "bond_A": 2.395, "bader_charge_e": 2.16}, "Hf": {"coordination": 6.1, "bond_A": 2.109, "bader_charge_e": 2.72}, "W": {"coordination": 5.6, "bond_A": 1.906, "bader_charge_e": 3.16}, "O": {"coordination": 2.9, "bond_A": 2.098, "bader_charge_e": -1.34}}}, "r²SCAN": {"a_b_c_A": [5.497, 5.213, 5.141], "angles_deg": [90.0, 90.0, 96.4]}, "PBEsol": {"a_b_c_A": [5.447, 5.193, 5.148], "angles_deg": [90.0, 90.0, 97.2]}, "LDA": {"a_b_c_A": [5.373, 5.148, 5.115], "angles_deg": [90.0, 90.0, 97.6]}, "gap_eV": {"r²SCAN+rVV10": 3.1, "r²SCAN": 3.13, "PBEsol": 2.75, "LDA": 2.63, "HSE06": 4.13}, "last_filled_and_first_empty_levels'_shifts_from_the_polar_phase_eV": {"HSE06": [-0.05, 0.26]}}, "antipolar orthorhombic (Pbca)": {"search": "PET-MAD relaxed 51 starts, of which 51 kept this phase, and r²SCAN+rVV10 refined 2.", "r²SCAN+rVV10": {"a_b_c_A": [5.286, 5.077, 5.123], "volume_per_cation_site_A3": 34.37, "by_element": {"La": {"coordination": 6.9, "bond_A": 2.38, "bader_charge_e": 2.15}, "Hf": {"coordination": 6.6, "bond_A": 2.137, "bader_charge_e": 2.72}, "W": {"coordination": 5.9, "bond_A": 1.946, "bader_charge_e": 3.11}, "O": {"coordination": 3.2, "bond_A": 2.126, "bader_charge_e": -1.34}}}, "r²SCAN": {"a_b_c_A": [5.298, 5.096, 5.14]}, "PBEsol": {"a_b_c_A": [5.279, 5.076, 5.12]}, "LDA": {"a_b_c_A": [5.235, 5.029, 5.075]}, "gap_eV": {"r²SCAN+rVV10": 2.69, "r²SCAN": 2.72, "PBEsol": 2.35, "LDA": 2.29, "HSE06": 3.73}, "last_filled_and_first_empty_levels'_shifts_from_the_polar_phase_eV": {"HSE06": [0.09, -0.01]}}, "tetragonal (P4₂/nmc)": {"search": "PET-MAD relaxed 75 starts, of which 70 kept this phase, and r²SCAN+rVV10 refined 2.", "r²SCAN+rVV10": {"a_b_c_A": [5.309, 5.141, 5.123], "volume_per_cation_site_A3": 34.96, "by_element": {"La": {"coordination": 7.6, "bond_A": 2.423, "bader_charge_e": 2.16}, "Hf": {"coordination": 6.4, "bond_A": 2.128, "bader_charge_e": 2.73}, "W": {"coordination": 5.0, "bond_A": 1.872, "bader_charge_e": 3.12}, "O": {"coordination": 3.0, "bond_A": 2.112, "bader_charge_e": -1.34}}, "rms_shift_from_the_pure_phase_A": 0.35, "share_of_Hf_and_Zr_with_eight_bonds_of_those_that_vacancies_allow": 0.35}, "r²SCAN": {"a_b_c_A": [5.341, 5.15, 5.136]}, "PBEsol": {"a_b_c_A": [5.295, 5.138, 5.121]}, "LDA": {"a_b_c_A": [5.209, 5.101, 5.077]}, "gap_eV": {"r²SCAN+rVV10": 3.36, "r²SCAN": 3.42, "PBEsol": 2.97, "LDA": 2.86, "HSE06": 4.44}, "last_filled_and_first_empty_levels'_shifts_from_the_polar_phase_eV": {"HSE06": [-0.04, 0.58]}}, "non-polar orthorhombic (Pbcn)": {"search": "PET-MAD relaxed 51 starts, of which 51 kept this phase, and r²SCAN+rVV10 refined 2.", "not_found": "In r²SCAN+rVV10 it relaxed to a structure nearer to the tetragonal phase. It ended 0.36 Å rms from the pure tetragonal phase, with 2 atoms over 0.7 Å from its sites, and 18% of the way to the antipolar phase. That end lies at -20.0 meV per formula unit from the polar phase."}}, "r²SCAN+rVV10_structure_of_the_polar_phase": {"cell_A": [[10.642, 0.0, 0.0], [0.0, 10.205, 0.0], [0.0, 0.0, 10.244]], "fractional_positions": {"La": "0.0111 0.9993 0.9942; 0.5023 0.4994 0.5106; 0.4930 0.7539 0.7537; 0.7393 0.5026 0.2505", "Hf": "0.0128 0.0100 0.5038; 0.9857 0.2412 0.2511; 0.9901 0.2469 0.7501; 0.0164 0.5072 0.9969; 0.0145 0.5169 0.4995; 0.9786 0.7451 0.2574; 0.9805 0.7420 0.7456; 0.2257 0.0017 0.2569; 0.2348 0.0112 0.7465; 0.2621 0.2429 0.9914; 0.2617 0.2385 0.4994; 0.2308 0.5148 0.7470; 0.2720 0.7419 0.0034; 0.2608 0.7465 0.4994; 0.5253 0.0072 0.0017; 0.5106 0.0042 0.4969; 0.4858 0.2389 0.7541; 0.5128 0.5064 0.9927; 0.4862 0.7445 0.2457; 0.7391 0.0062 0.2510; 0.7351 0.0170 0.7427; 0.7711 0.2406 0.0002; 0.7779 0.2480 0.5094; 0.7391 0.5075 0.7538; 0.7647 0.7343 0.9967; 0.7610 0.7470 0.4996", "W": "0.2327 0.5096 0.2452; 0.4863 0.2267 0.2529", "O": "0.1460 0.1509 0.1337; 0.1125 0.1444 0.3799; 0.1368 0.1446 0.6224; 0.1300 0.1568 0.8667; 0.0713 0.4205 0.1882; 0.1934 0.4151 0.4107; 0.0771 0.4074 0.6664; 0.1810 0.4083 0.9252; 0.1507 0.6319 0.1285; 0.1125 0.6415 0.3694; 0.1262 0.6508 0.6213; 0.1123 0.6407 0.8738; 0.0747 0.8972 0.1904; 0.1751 0.9115 0.4304; 0.0619 0.9140 0.6814; 0.1969 0.8938 0.9094; 0.3967 0.1296 0.1278; 0.3615 0.0985 0.3693; 0.3856 0.1200 0.6174; 0.3695 0.0991 0.8765; 0.3013 0.3637 0.1749; 0.4230 0.3187 0.3930; 0.3272 0.3544 0.6589; 0.4255 0.3377 0.9270; 0.3827 0.5950 0.1323; 0.3440 0.6116 0.3596; 0.3559 0.6169 0.6278; 0.3625 0.5997 0.8846; 0.3168 0.8442 0.1833; 0.4310 0.8377 0.4285; 0.3135 0.8650 0.6539; 0.4359 0.8384 0.9632; 0.6394 0.1410 0.1242; 0.6003 0.1400 0.3592; 0.6391 0.1592 0.6178; 0.6154 0.1423 0.8726; 0.5435 0.3725 0.1743; 0.6769 0.3869 0.4345; 0.5735 0.4075 0.7156; 0.6823 0.4052 0.9517; 0.6162 0.6465 0.1185; 0.6149 0.6665 0.3761; 0.6530 0.6364 0.6263; 0.6289 0.6300 0.8818; 0.5687 0.9149 0.1830; 0.6818 0.9209 0.4312; 0.5700 0.9388 0.6699; 0.6770 0.9042 0.9187; 0.8792 0.1057 0.1372; 0.8626 0.1158 0.3784; 0.8909 0.1110 0.6274; 0.8582 0.1199 0.8651; 0.8419 0.3365 0.1587; 0.9362 0.3525 0.4202; 0.8296 0.3474 0.6765; 0.9395 0.3409 0.9229; 0.8999 0.6224 0.1175; 0.8721 0.6203 0.3863; 0.8881 0.6075 0.6273; 0.8685 0.5920 0.8772; 0.8149 0.8427 0.1724; 0.9254 0.8540 0.4224; 0.8147 0.8482 0.6714; 0.9151 0.8238 0.9115"}}, "notes_on_the_results": {"doubts": ["The cell that is listed as the monoclinic phase is strongly distorted, and lies 38% of the way to the tetragonal phase.", "The cell that is listed as tetragonal is so only on average. It has distorted with the cell's own period, and only 35% of the Hf and Zr that could have eight bonds keep them. An undistorted tetragonal phase would lie higher."]}, "run_times": ["one phase's search with PET-MAD, and its r²SCAN+rVV10 relaxations in our DFT code, 20 runs (96 atoms): 144 to 974 s each on 8 vCPUs (AMD EPYC, AMD EPYC 9755, Intel Xeon).", "tighter r²SCAN+rVV10 relaxations of the phases in our DFT code, 13 runs (96 atoms): 70 to 271 s each on 8 vCPUs (AMD EPYC, Intel Xeon).", "r²SCAN+rVV10 single points in our DFT code, with a search for lower electronic states and Bader charges (96 atoms): 2,068 s on 8 vCPUs (AMD EPYC 9755).", "the phases, bands and saddle relaxed again in r²SCAN, in our DFT code, with steps from PET-MAD (96 atoms): 1,631 s on 8 vCPUs (AMD EPYC).", "tighter r²SCAN relaxations of the phases in our DFT code (96 atoms): 483 s on 8 vCPUs (Intel Xeon).", "r²SCAN single points in our DFT code, with a search for lower electronic states (96 atoms): 823 s on 8 vCPUs (Intel Xeon).", "the phases, bands and saddle relaxed again in PBEsol, in our DFT code, with steps from PET-MAD (96 atoms): 1,110 s on 8 vCPUs (Intel Xeon).", "tighter PBEsol relaxations of the phases in our DFT code (96 atoms): 254 s on 8 vCPUs (AMD EPYC).", "PBEsol single points in our DFT code, with a search for lower electronic states (96 atoms): 185 s on 8 vCPUs (AMD EPYC).", "the phases, bands and saddle relaxed again in LDA, in our DFT code, with steps from PET-MAD (96 atoms): 3,420 s on 8 vCPUs (AMD EPYC).", "tighter LDA relaxations of the phases in our DFT code (96 atoms): 253 s on 8 vCPUs (Intel Xeon).", "LDA single points in our DFT code, with a search for lower electronic states (96 atoms): 194 s on 8 vCPUs (Intel Xeon).", "HSE06 single points in our DFT code, with a search for lower electronic states, 3 runs (96 atoms): 37 to 113 s each on one H100.", "r²SCAN+rVV10 single points in our DFT code, with a search for lower electronic states, 3 runs (96 atoms): 168 to 299 s each on 8 vCPUs (AMD EPYC)."]}